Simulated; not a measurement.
{"formula": "Hf2ZrFe2Pd2As4", "space_group": "Pm", "property": "band gap", "method": {"name": "HSE06, without phonons or spin–orbit coupling", "program": "dft", "known_error": "In our tests HSE06 closed several narrow gaps, of up to 0.3 eV, and an optical one of 0.75 eV. A zero can also be false where the real crystal has a lower symmetry."}, "notes": ["The run keeps the crystal's symmetry, so it could miss a gap that needs orbitals or charges to order.", "The remaining notes are on the crystal's structure and ground state.", "r²SCAN puts the magnetic metals Cr, Fe and Co too low in energy beside many of their compounds, so one that has been made can seem unstable, most of all where that element is among its competing phases.", "r²SCAN can give a metal moments that are too large, or that the real one lacks, and can choose the wrong order."], "structure": {"cell": {"a": 6.575, "b": 3.831, "c": 7.585, "beta": 88.5}, "sites": [["Hf", "1a", 0, 0, 0], ["Hf", "1b", 0.4153, 0.5, 0.5024], ["Zr", "1a", 0.5055, 0, 0.1369], ["Fe", "1a", 0.5654, 0, 0.7782], ["Fe", "1b", 0.3466, 0.5, 0.8642], ["Pd", "1a", 0.1011, 0, 0.3829], ["Pd", "1b", 0.8027, 0.5, 0.2582], ["As", "1a", 0.1944, 0, 0.698], ["As", "1a", 0.7082, 0, 0.4717], ["As", "1b", 0.2123, 0.5, 0.1761], ["As", "1b", 0.7263, 0.5, 0.9186]], "relaxed_in": "r²SCAN", "starting_structure": "a calculated one from the Open Quantum Materials Database"}, "values": {"band_gap_eV": 0.0}, "ground_state": {"method": "r²SCAN", "program": "dft", "energy_above_hull_meV_per_atom": 49, "band_gap_eV": 0.0, "band_gap_with_spin_orbit_eV": 0.0, "magnetic_order": "ferromagnetic"}, "notes_on_the_results": {"notes": ["Neither spin has a gap at the Fermi level in HSE06."]}, "run_times": {"this_property": ["HSE06 single point with band energies (11 atoms, 105 k-points, bands at 15 k-points, spin-polarised): 2.7 min on 16 vCPUs (AMD EPYC).", "HSE06 single point (11 atoms, 105 k-points, spin-polarised): 1.9 min on 16 vCPUs (AMD EPYC).", "Together these used 74 vCPU-minutes."]}}